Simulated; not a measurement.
{"formula": "Ti6Pd5Sb", "space_group": "Cmmm", "property": "a calculation that gave no result", "of": {"calculation": "magnetocrystalline anisotropy", "settings": {"functional": "r2SCAN", "self-consistent": false}}, "method": {"name": "magnetocrystalline anisotropy, for the crystal as relaxed in r²SCAN", "program": "dft"}, "notes": ["The remaining notes are on the crystal's structure and ground state.", "r²SCAN can give a metal moments that are too large, or that the real one lacks, and can choose the wrong order."], "structure": {"cell": {"a": 4.003, "b": 12.143, "c": 7.935}, "sites": [["Ti", "4k", 0, 0, 0.2339], ["Ti", "8n", 0, 0.3303, 0.2449], ["Pd", "2b", 0.5, 0, 0], ["Pd", "4i", 0, 0.1676, 0], ["Pd", "4j", 0, 0.1685, 0.5], ["Sb", "2c", 0.5, 0, 0.5]], "relaxed_in": "r²SCAN", "starting_structure": "a calculated one from the Alexandria database"}, "ground_state": {"method": "r²SCAN", "program": "dft", "energy_above_hull_meV_per_atom": 54, "magnetic_order": "antiferromagnetic"}, "notes_on_the_results": {"notes": ["The anisotropy is not settled, since the spins' response to spin–orbit coupling could not be solved."]}, "run_times": {"this_calculation": ["r²SCAN single point with force-theorem magnetic anisotropy, stopped by an error (12 atoms, 270 k-points, spin-polarised): 92 s on 16 vCPUs (AMD EPYC)."]}}